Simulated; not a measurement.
{"formula": "SrAgTeF", "space_group": "P4/nmm", "property": "pair of antisites", "of": {"defect": "Ag and Sr on each other's sites", "ends_as": "another defect, in which an exchanged atom lies far from the site that it was given", "charge": 0}, "method": {"name": "r²SCAN supercell, relaxed in a fixed cell", "program": "dft", "known_error": "It wasn't checked against measurement; in our tests larger cells changed it by up to 0.52 eV, and may change it by more where the two atoms aren't neighbours or leave their sites."}, "notes": ["Two nearby atoms of unlike elements, from among Ag, Sr and Te, were exchanged in a supercell of 64 atoms that repeats every 12.3 Å, and all atoms were relaxed in the fixed cell.", "Only the neutral defect was calculated, though in a crystal with a gap a charged one may cost less.", "The values leave out spin–orbit coupling.", "The remaining notes are on the crystal's structure and ground state.", "r²SCAN puts Cu's and Ag's filled d levels too high, so such a compound's gap is typically 0.6 to 1.1 eV too narrow, and can close.", "With spin–orbit coupling a gap in r²SCAN is usually too narrow, so it needn't be nearer the real one than the gap without."], "structure": {"origin_choice": 2, "cell": {"a": 4.333, "c": 9.697}, "sites": [["Ag", "2a", 0.75, 0.25, 0], ["Sr", "2c", 0.25, 0.25, 0.3657], ["Te", "2c", 0.25, 0.25, 0.8013], ["F", "2b", 0.75, 0.25, 0.5]], "relaxed_in": "r²SCAN", "starting_structure": "a calculated one from the Materials Project"}, "values": {"energy_to_exchange_two_nearby_atoms_eV": 3.07}, "ground_state": {"method": "r²SCAN", "program": "dft", "energy_above_hull_meV_per_atom": 0, "magnetic_order": "none"}, "notes_on_the_results": {"notes": ["The cheapest pair that stays exchanged is Ag–Sr (4.16 Å), whose exchange takes 3.07 eV.", "The exchanged Ag ends 1.3 Å from the site that it was given, so the energy is that of what the swap turns into, and not of a plain pair of antisites. The distances that shorten by 0.4 Å or more, to under 3.6 Å, are 1 Ag–Sr from 4.16 to 3.30 Å, 1 Ag–Ag from 4.16 to 2.98 Å, 2 Ag–Te from 3.47 to 2.94 Å and 2 Ag–Ag from 4.16 to 3.16 Å. One Ag atom moves by 1.3 Å.", "The crystal's gap in r²SCAN is 1.86 eV, and the swap leaves no level deep in it, and no free electrons or holes.", "A learned potential (PET-OMat) gave DFT its first guesses, and found no other low minimum by pushing the atoms around this pair, leaving aside any in which it goes back. Also relaxed: Ag–Te (5.21 Å) from a pushed guess, 1.21 eV higher; Ag–Te (5.21 Å) from its first guess, 1.24 eV higher. Ag–Te (2.90 Å) doesn't count, since on relaxing one of the two atoms goes back to its own site. But the exchange of Ag–Te (2.90 Å) then leaves another defect, with an atom of Ag 2.2 Å from the nearest Ag site. That takes only about 1.4 eV, on the relaxation's k-points and with no further check, so the crystal may disorder more easily than its swap suggests. A further pair was relaxed only with that potential, which puts Sr–Te (3.47 Å) higher, though it can misrank them."]}, "run_times": {"this_property": ["The learned potential PET-OMat, relaxations of a supercell with an antisite pair, 2 runs (64 atoms): 49 s (3 defect positions) and 55 s (1 defect position) on 16 vCPUs.", "r²SCAN relaxation in a fixed cell, 6 runs (64 atoms, 9 k-points): from 45 s (4 steps) to 3.0 min (23 steps) on 16 vCPUs (AMD EPYC), summing to 8.5 min.", "r²SCAN single point, 11 runs (64 atoms): from 41 s (16 k-points) to 95 s (9 k-points, spin-polarised) on 16 vCPUs (AMD EPYC), summing to 11 min.", "r²SCAN single point, 2 runs (8 atoms): 7 s (72 k-points) and 9 s (128 k-points) on 4 vCPUs (AMD EPYC).", "Together these used 5.7 vCPU-hours.", "Its runs, timed or not, include those on the perfect crystal."]}}